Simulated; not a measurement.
{"formula": "C18H10Cl2N2O", "space_group": "P-1", "property": "electric field gradients and quadrupole couplings", "method": {"name": "r²SCAN+rVV10", "program": "dft", "known_error": "In our tests on 74 crystals, 83 quadrupole couplings of various elements lay typically 10% from the measured ones, and within 25% four times in five, though small ones can be far off."}, "notes": ["The gradients are for atoms at rest. Vzz is the tensor's principal value of largest size. A coupling is the size of eQVzz/h, for the isotope's tabulated quadrupole moment Q (Stone, IAEA, INDC(NDS)-0833, 2021). A site's number counts its element's sites in the structure's order.", "Our tests had no ²H, and no ¹⁴N in a molecule. Where water or a CH₃, NH₃ or NH₄ group turns, a measured coupling is an average, and can be far smaller.", "The remaining notes are on the crystal's structure and ground state.", "In a crystal of molecules, the gap in r²SCAN+rVV10 was typically 35 to 45% narrower than by G₀W₀ in our tests."], "caution": "Some of these results are doubtful; see the notes after them.", "values": {"sites": {"C1": {"Vzz_1e21_V_per_m2": -3.07, "asymmetry": 0.11}, "C2": {"Vzz_1e21_V_per_m2": 4.49, "asymmetry": 0.23}, "C3": {"Vzz_1e21_V_per_m2": 3.4, "asymmetry": 0.14}, "C4": {"Vzz_1e21_V_per_m2": 2.44, "asymmetry": 0.65}, "C5": {"Vzz_1e21_V_per_m2": 2.65, "asymmetry": 0.51}, "C6": {"Vzz_1e21_V_per_m2": -3.15, "asymmetry": 0.24}, "C7": {"Vzz_1e21_V_per_m2": 2.19, "asymmetry": 0.58}, "C8": {"Vzz_1e21_V_per_m2": 3.16, "asymmetry": 0.06}, "C9": {"Vzz_1e21_V_per_m2": 2.25, "asymmetry": 0.2}, "C10": {"Vzz_1e21_V_per_m2": 2.09, "asymmetry": 0.76}, "C11": {"Vzz_1e21_V_per_m2": 3.45, "asymmetry": 0.11}, "C12": {"Vzz_1e21_V_per_m2": 3.5, "asymmetry": 0.12}, "C13": {"Vzz_1e21_V_per_m2": -3.11, "asymmetry": 0.07}, "C14": {"Vzz_1e21_V_per_m2": 3.1, "asymmetry": 0.03}, "C15": {"Vzz_1e21_V_per_m2": -2.93, "asymmetry": 0.83}, "C16": {"Vzz_1e21_V_per_m2": 2.8, "asymmetry": 0.1}, "C17": {"Vzz_1e21_V_per_m2": 2.81, "asymmetry": 0.37}, "C18": {"Vzz_1e21_V_per_m2": -2.99, "asymmetry": 0.86}, "H1": {"Vzz_1e21_V_per_m2": 2.69, "asymmetry": 0.08, "isotope": "2H", "quadrupole_coupling_size_MHz": 0.186, "highest_NQR_line_MHz": 0.143}, "H2": {"Vzz_1e21_V_per_m2": 2.9, "asymmetry": 0.06, "isotope": "2H", "quadrupole_coupling_size_MHz": 0.201, "highest_NQR_line_MHz": 0.153}, "H3": {"Vzz_1e21_V_per_m2": 2.85, "asymmetry": 0.03, "isotope": "2H", "quadrupole_coupling_size_MHz": 0.197, "highest_NQR_line_MHz": 0.149}, "H4": {"Vzz_1e21_V_per_m2": 2.91, "asymmetry": 0.09, "isotope": "2H", "quadrupole_coupling_size_MHz": 0.201, "highest_NQR_line_MHz": 0.155}, "H5": {"Vzz_1e21_V_per_m2": 2.72, "asymmetry": 0.09, "isotope": "2H", "quadrupole_coupling_size_MHz": 0.188, "highest_NQR_line_MHz": 0.145}, "H6": {"Vzz_1e21_V_per_m2": 2.82, "asymmetry": 0.08, "isotope": "2H", "quadrupole_coupling_size_MHz": 0.195, "highest_NQR_line_MHz": 0.15}, "H7": {"Vzz_1e21_V_per_m2": 2.82, "asymmetry": 0.06, "isotope": "2H", "quadrupole_coupling_size_MHz": 0.195, "highest_NQR_line_MHz": 0.149}, "H8": {"Vzz_1e21_V_per_m2": 2.87, "asymmetry": 0.03, "isotope": "2H", "quadrupole_coupling_size_MHz": 0.198, "highest_NQR_line_MHz": 0.151}, "H9": {"Vzz_1e21_V_per_m2": 2.81, "asymmetry": 0.07, "isotope": "2H", "quadrupole_coupling_size_MHz": 0.194, "highest_NQR_line_MHz": 0.149}, "H10": {"Vzz_1e21_V_per_m2": 2.89, "asymmetry": 0.06, "isotope": "2H", "quadrupole_coupling_size_MHz": 0.199, "highest_NQR_line_MHz": 0.153}, "O": {"Vzz_1e21_V_per_m2": -16.7, "asymmetry": 0.22, "isotope": "17O", "quadrupole_coupling_size_MHz": 10.4, "highest_NQR_line_MHz": 3.08}, "N1": {"Vzz_1e21_V_per_m2": -8.06, "asymmetry": 0.3, "isotope": "14N", "quadrupole_coupling_size_MHz": 3.98, "highest_NQR_line_MHz": 3.29}, "N2": {"Vzz_1e21_V_per_m2": -7.87, "asymmetry": 0.18, "isotope": "14N", "quadrupole_coupling_size_MHz": 3.89, "highest_NQR_line_MHz": 3.09}, "Cl1": {"Vzz_1e21_V_per_m2": 36.0, "asymmetry": 0.16, "Vzz_axis": "towards a neighbouring C", "isotope": "35Cl", "quadrupole_coupling_size_MHz": 71.2, "highest_NQR_line_MHz": 35.7}, "Cl2": {"Vzz_1e21_V_per_m2": 36.2, "asymmetry": 0.13, "Vzz_axis": "towards a neighbouring C", "isotope": "35Cl", "quadrupole_coupling_size_MHz": 71.4, "highest_NQR_line_MHz": 35.8}}}, "structure": {"cell": {"a": 6.376, "b": 10.223, "c": 12.476, "alpha": 94.28, "beta": 101.48, "gamma": 109.09}, "sites": [["C", "2i", -0.0357, 0.0221, 0.1178], ["C", "2i", 0.0088, 0.8102, 0.3495], ["C", "2i", 0.0051, 0.2486, 0.4641], ["C", "2i", 0.0906, 0.2346, 0.8607], ["C", "2i", 0.1097, 0.16, 0.7576], ["C", "2i", 0.0464, 0.9242, 0.1726], ["C", "2i", 0.0939, 0.1931, 0.5545], ["C", "2i", 0.0965, 0.2565, 0.3722], ["C", "2i", 0.2341, 0.3917, 0.0359], ["C", "2i", 0.2667, 0.2917, 0.9651], ["C", "2i", 0.274, 0.1446, 0.551], ["C", "2i", 0.2763, 0.2083, 0.3693], ["C", "2i", 0.2903, 0.963, 0.2031], ["C", "2i", 0.3633, 0.1513, 0.4579], ["C", "2i", 0.3827, 0.4485, 0.1384], ["C", "2i", 0.4529, 0.2488, 0.9984], ["C", "2i", 0.3987, 0.6956, 0.8986], ["C", "2i", 0.4327, 0.5961, 0.8284], ["H", "2i", 0.0261, 0.7084, 0.1571], ["H", "2i", 0.0302, 0.3013, 0.3031], ["H", "2i", 0.1333, 0.7133, 0.5315], ["H", "2i", 0.0882, 0.4241, 0.0115], ["H", "2i", 0.2607, 0.1323, 0.7615], ["H", "2i", 0.3454, 0.1006, 0.6193], ["H", "2i", 0.2569, 0.731, 0.8724], ["H", "2i", 0.3504, 0.2166, 0.298], ["H", "2i", 0.4841, 0.1712, 0.9458], ["H", "2i", 0.5024, 0.1134, 0.4552], ["O", "2i", 0.1847, 0.7855, 0.3525], ["N", "2i", 0.1086, 0.9013, 0.9263], ["N", "2i", 0.4868, -0.0044, 0.221], ["Cl", "2i", 0.246, 0.5286, 0.7008], ["Cl", "2i", 0.3355, 0.5724, 0.2228]], "relaxed_in": "r²SCAN+rVV10", "starting_structure": "a measured one from the Crystallography Open Database"}, "ground_state": {"method": "r²SCAN+rVV10", "program": "dft", "energy_above_hull_meV_per_atom": 393, "magnetic_order": "none"}, "notes_on_the_results": {"notes": ["By Löwdin's projections, Cl1's p orbital along the axis of Vzz holds 1.26 electrons, and the two across it 1.93 each on average; Cl2's p orbital along the axis of Vzz holds 1.25 electrons, and the two across it 1.93 each on average. These counts move charge from anions to cations, so they compare only between sites with like neighbours, and to about 0.03 electron. In our tests such counts followed large changes of a gradient, but not always those of about 10%.", "Where the asymmetry is near 1, Vzz's sign and axis say little.", "The remaining notes are on the crystal's structure and ground state.", "The crystal's relaxation moved far from the starting structure.", "Its volume ends 7% smaller and its cell's a ends 6% shorter than in the measured structure from which it began. The calculation leaves out thermal and zero-point expansion."]}, "run_times": {"this_property": ["r²SCAN+rVV10 single point with electric field gradients (66 atoms, 60 k-points): 51 s on 16 vCPUs (Intel Xeon).", "r²SCAN+rVV10 single point (66 atoms, 60 k-points): 58 s on 16 vCPUs (AMD EPYC).", "Together these used 29 vCPU-minutes."]}}